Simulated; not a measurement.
{"property": "hyperfine couplings of a paramagnetic defect, as ESR and ENDOR would see them", "host": "wurtzite ZnO", "formula": "ZnO", "defect": "Se on a site of O", "symbol": "Se_O", "charge": 1, "spin_S": "1/2", "method": "Every coupling is calculated by DFT, and not measured, in the plane-wave PAW program VASP 6.6.1 (a patched build), with the tensors as in Szász, Hornos, Marsman and Gali (Phys. Rev. B 88, 075202). Each is under its method's name: the screened hybrid HSE06; DD-PBE0, an unscreened hybrid with a share of 1/ε∞ = 0.229 of exact exchange (with ε∞ from r²SCAN in our DFT code); the meta-GGA r²SCAN; or the GGA PBEsol. With less exact exchange a trapped carrier tends to spread further. The cell has 140 sites, on r²SCAN's lattice from our DFT code, with the Γ point alone, a cutoff of 400 eV and the PAW files O, Se_GW and Zn_GW. The starting structure and the spin came from an earlier search over sites, shapes and spins, in r²SCAN and HSE06 in our DFT code. HSE06 relaxed it at that spin, aiming at forces under 0.05 eV/Å. Each method was then made self-consistent at that one structure and spin, from HSE06's orbitals. To show the one k-point's error, which is probably smaller in the hybrids, PBEsol was also run on a 2×2×2 Monkhorst–Pack mesh. The contact term includes VASP's perturbative term for the core's polarisation at O, which VASP finds with a GGA's potential in every method. It leaves out the frozen core's polarisation at Se and Zn. The calculation is scalar-relativistic, with no spin–orbit coupling, and so has no g shift and no orbital term. It has no vibrations either. Nuclear spins, moments and abundances are from EasySpin's table, after Stone (IAEA INDC(NDS)-0658 and 0650). For Zn the quadrupole moment is from Stone's later table (INDC(NDS)-0833).", "lab_check": "For nuclei other than transition-metal guests' own, the method passed its check against 73 measured couplings of 45 centres: HSE06's median error in a coupling's size was 7%, with 65 within 30%. DD-PBE0's was 7%, r²SCAN's 10% and PBEsol's 19%. HSE06's median error in 16 measured quadrupole couplings' sizes was 8%, and 58 of 71 centres had the point group of their source's model. Signs weren't checked, and many of the measured values were read from abstracts or from others' tables. Another 8 measured centres have no finished calculation.", "known_error": "In tests in HSE06 on a few centres, the largest coupling of the atom with the most spin changed by up to 7% in a cell twice as large (5 centres, in SiC, AlN, Si₃N₄ and HfO₂), by up to 3% with a higher cutoff and finer grids (9 centres), and by under 1% when relaxed further (10). In the first two of those tests, weaker couplings changed by up to 11% and 6%. All of those were at the Γ point. For five more centres in smaller cells of InGaZnO₄, In₂O₃ and ZnO, three of them at a mean-value point, the higher cutoff and finer grids changed none by over 4%. In narrower gaps the spin reaches further, and the errors are larger: for Se⁺ in Si, in PBEsol, 512 sites on a mesh changed the nearest Si's coupling by about 20%, and a weaker one by over a factor of two. Each PAW file was tested on a few small radicals or free ions, against all-electron X2C in PySCF in the same functional, with the coupling's operator by our own code. Each isotope below has VASP's error in a for the worst test with s-like spin, and for the worst with pure p or d spin, whose a comes from polarisation alone, where there was such a test. Those errors are percentages of the all-electron HSE06 value, and a positive one lies on the side away from zero. With p or d spin, much of r²SCAN's and PBEsol's difference from HSE06 in a is this error in the core's treatment, so b and the atoms' spins compare the functionals more fairly. The field gradients weren't tested in that way. Quadrupole couplings of B, Zn, Ga, Ge and In may be somewhat off. Searching 47 defects again, with three times the random moves, found a state that was over 0.1 eV lower at 5 of their 154 stable charges (3%), all in oxides.", "definitions": "Couplings are for H = S·A·I, with the state's whole spin S, and include the sign of the isotope's magnetic moment. The isotropic part a is the contact term. The axial part b is half of the dipolar principal value of largest size, so an axial tensor has a + 2b along its axis and a − b across it. At g = 2, 28.0 MHz splits a line by 1 mT. Vzz is the electric field gradient's principal value of largest size, and η is |Vxx − Vyy|/|Vzz|. In the methods other than HSE06, b and Vzz are from the principal values whose axes lie nearest to HSE06's. An atom's spin is the net spin, in electrons, of all the space that is nearer to it than to any other atom, so a vacancy's is shared among its neighbours. The parts by angular momentum are those within its PAW sphere, which misses much of a diffuse orbital and can take in some of a neighbour's. Places are in Å from the defect's middle. They and the axes are in the Cartesian frame of the primitive cell below. A small v is a vacancy.", "notes": ["In PBEsol on the mesh a level is partly filled, or a filled one lies above an empty one, so there the state isn't a gapped ground state at this spin."], "structure_in_HSE06": {"in_words": "One Se lies on a 4-fold site of O, with 4 Zn at 2.38 to 2.49 Å.", "atoms_as_element_x_y_z_spin": ["Se 0.00 0.00 0.00 0.53", "Zn 1.93 -1.13 0.80 0.00", "Zn 0.01 2.26 0.77 0.01", "Zn -1.96 -1.15 0.76 0.02", "Zn -0.03 0.00 -2.49 0.06"]}, "spin_on_all_atoms_by_element": {"HSE06": {"O": 0.36, "Se": 0.53, "Zn": 0.11}, "DD-PBE0": {"O": 0.36, "Se": 0.52, "Zn": 0.11}, "r²SCAN": {"O": 0.51, "Se": 0.34, "Zn": 0.15}, "PBEsol": {"O": 0.54, "Se": 0.27, "Zn": 0.19}, "PBEsol on the mesh": {"O": 0.53, "Se": 0.29, "Zn": 0.19}}, "isotopes": {"⁷⁷Se": {"I": "1/2", "γ/2π_MHz/T": 8.157, "natural_abundance_percent": 7.63, "tests_on_radicals": {"with s-like spin": {"all_electron_a_in_HSE06_MHz": 1098, "VASP's_error_percent": {"HSE06": 2, "r²SCAN": -3, "PBEsol": 5}}, "with pure p spin": {"all_electron_a_in_HSE06_MHz": -26.3, "VASP's_error_percent": {"HSE06": 36, "r²SCAN": 220, "PBEsol": -86}}, "VASP's_error_in_b_in_HSE06_percent": 2}}, "⁶⁷Zn": {"I": "5/2", "γ/2π_MHz/T": 2.669, "Q_barn": 0.122, "natural_abundance_percent": 4.1, "tests_on_radicals": {"with s-like spin": {"all_electron_a_in_HSE06_MHz": 577, "VASP's_error_percent": {"HSE06": -2, "r²SCAN": -1, "PBEsol": 0}}, "VASP's_error_in_b_in_HSE06_percent": 3}}, "¹⁷O": {"I": "5/2", "γ/2π_MHz/T": -5.774, "Q_barn": -0.0256, "natural_abundance_percent": 0.038, "tests_on_radicals": {"with s-like spin": {"all_electron_a_in_HSE06_MHz": -275, "VASP's_error_percent": {"HSE06": 3, "r²SCAN": 15, "PBEsol": 6}}, "with pure p spin": {"all_electron_a_in_HSE06_MHz": -58.8, "VASP's_error_percent": {"HSE06": 5, "r²SCAN": 69, "PBEsol": 19}}, "VASP's_error_in_b_in_HSE06_percent": 2}}}, "about_the_shells": "No symmetry was imposed on the runs. The approximate point group has those of the crystal's operations that keep the nearby atoms within 0.07 Å (0.2 Å in a flexible network, if its bonds match), and the main spins and their couplings within 15%, in HSE06 or on a mesh if one was run. Spins and tensors are averaged over it, since the supercell and its k-point often have less symmetry than the defect. Where they split like nuclei by more than that, the group found is too low. A shell is the nuclei of one element that lie about as far from the defect's middle and whose principal values match within about 5% of the largest, by symmetry or by chance. Its values are their mean, and its place, neighbours and axis are those of one of them. Only the defect's own atoms, those with the most spin and the most strongly coupled are given, and none that lies nearly as close to the defect's image in the next cell. The values are for one frozen structure, whose spin can be gathered on fewer atoms than ESR finds. A real centre that hops or tunnels between like distortions shows their average, and one on another of the host's sites may differ.", "approximate_point_group": "C1", "shells": [{"nucleus": "⁷⁷Se", "count": 1, "role": "the defect's own and the one with the most spin in HSE06", "place_Å": "0.00 0.00 0.00", "neighbours": "4 Zn at 2.38 to 2.49 Å", "spin_on_each_atom": {"HSE06": 0.532, "DD-PBE0": 0.524, "r²SCAN": 0.339, "PBEsol": 0.27, "PBEsol on the mesh": 0.288}, "spin_in_its_sphere_in_HSE06": {"s": 0.005, "p": 0.369}, "isotropic_a_MHz": {"HSE06": -55.7, "DD-PBE0": -71.8, "r²SCAN": 31.2, "PBEsol": -2.15, "PBEsol on the mesh": -4.52}, "axial_b_MHz": {"HSE06": 300, "DD-PBE0": 296, "r²SCAN": 191, "PBEsol": 138, "PBEsol on the mesh": 122}, "principal_values_in_HSE06_MHz": [545, -357, -356], "axis_of_b_in_HSE06": "-0.28 0.04 0.96"}, {"nucleus": "⁶⁷Zn", "count": 1, "place_Å": "-0.03 0.00 -2.49", "from_the_nearest_atom_with_the_most_spin_Å": 2.49, "neighbours": "3 O at 1.92 to 1.93 Å and 1 Se at 2.49 Å", "spin_on_each_atom": {"HSE06": 0.06, "DD-PBE0": 0.06, "r²SCAN": 0.039, "PBEsol": 0.033, "PBEsol on the mesh": 0.038}, "spin_in_its_sphere_in_HSE06": {"s": -0.009, "p": 0.01, "d": 0.039}, "isotropic_a_MHz": {"HSE06": -40.6, "DD-PBE0": -40.0, "r²SCAN": -22.9, "PBEsol": -10.7, "PBEsol on the mesh": -12.3}, "axial_b_MHz": {"HSE06": 7.45, "DD-PBE0": 7.48, "r²SCAN": 4.52, "PBEsol": 3.31, "PBEsol on the mesh": 3.95}, "principal_values_in_HSE06_MHz": [-48.8, -47.3, -25.7], "axis_of_b_in_HSE06": "0.00 0.00 1.00", "quadrupole_coupling_eQVzz/h_MHz": {"HSE06": 38.8, "DD-PBE0": 38.7, "r²SCAN": 32.2, "PBEsol": 29.6, "PBEsol on the mesh": 30.7}, "η_in_HSE06": 0.11}, {"nucleus": "¹⁷O", "count": 1, "place_Å": "1.64 -0.95 -2.60", "from_the_nearest_atom_with_the_most_spin_Å": 3.21, "neighbours": "4 Zn at 1.93 to 2.02 Å", "spin_on_each_atom": {"HSE06": 0.086, "DD-PBE0": 0.086, "r²SCAN": 0.079, "PBEsol": 0.065, "PBEsol on the mesh": 0.059}, "spin_in_its_sphere_in_HSE06": {"s": 0.003, "p": 0.076}, "isotropic_a_MHz": {"HSE06": -15.6, "DD-PBE0": -14.9, "r²SCAN": -15.0, "PBEsol": -6.54, "PBEsol on the mesh": -6.09}, "core's_part_of_a_in_HSE06_MHz": 12.6, "axial_b_MHz": {"HSE06": -14.5, "DD-PBE0": -14.5, "r²SCAN": -13.1, "PBEsol": -10.3, "PBEsol on the mesh": -9.1}, "principal_values_in_HSE06_MHz": [-44.7, -1.14, -1.05], "axis_of_b_in_HSE06": "-0.58 0.33 0.74", "quadrupole_coupling_eQVzz/h_MHz": {"HSE06": -1.13, "DD-PBE0": -1.12, "r²SCAN": -1.02, "PBEsol": -1.09, "PBEsol on the mesh": -1.1}, "η_in_HSE06": 0.74}, {"nucleus": "¹⁷O", "count": 1, "place_Å": "-1.63 -0.95 2.67", "from_the_nearest_atom_with_the_most_spin_Å": 3.27, "neighbours": "4 Zn at 1.95 to 1.99 Å", "spin_on_each_atom": {"HSE06": 0.066, "DD-PBE0": 0.066, "r²SCAN": 0.065, "PBEsol": 0.055, "PBEsol on the mesh": 0.049}, "spin_in_its_sphere_in_HSE06": {"s": 0.002, "p": 0.058}, "isotropic_a_MHz": {"HSE06": -13.2, "DD-PBE0": -12.6, "r²SCAN": -13.2, "PBEsol": -6.81, "PBEsol on the mesh": -5.49}, "core's_part_of_a_in_HSE06_MHz": 9.63, "axial_b_MHz": {"HSE06": -11.1, "DD-PBE0": -11.1, "r²SCAN": -10.9, "PBEsol": -8.73, "PBEsol on the mesh": -7.44}, "principal_values_in_HSE06_MHz": [-35.4, -2.21, -2.08], "axis_of_b_in_HSE06": "-0.48 -0.27 0.83", "quadrupole_coupling_eQVzz/h_MHz": {"HSE06": 0.74, "DD-PBE0": 0.74, "r²SCAN": 0.65, "PBEsol": 0.58, "PBEsol on the mesh": 0.31}, "η_in_HSE06": 0.76}, {"nucleus": "¹⁷O", "count": 1, "place_Å": "0.00 1.92 -2.63", "from_the_nearest_atom_with_the_most_spin_Å": 3.25, "neighbours": "4 Zn at 1.92 to 2.00 Å", "spin_on_each_atom": {"HSE06": 0.052, "DD-PBE0": 0.053, "r²SCAN": 0.036, "PBEsol": 0.03, "PBEsol on the mesh": 0.036}, "spin_in_its_sphere_in_HSE06": {"s": 0.002, "p": 0.047}, "isotropic_a_MHz": {"HSE06": -8.84, "DD-PBE0": -8.57, "r²SCAN": -6.3, "PBEsol": -2.54, "PBEsol on the mesh": -3.23}, "core's_part_of_a_in_HSE06_MHz": 7.74, "axial_b_MHz": {"HSE06": -9.05, "DD-PBE0": -9.15, "r²SCAN": -6.31, "PBEsol": -4.82, "PBEsol on the mesh": -5.53}, "principal_values_in_HSE06_MHz": [-26.9, 0.26, 0.16], "axis_of_b_in_HSE06": "0.00 -0.66 0.75", "quadrupole_coupling_eQVzz/h_MHz": {"HSE06": -1.17, "DD-PBE0": -1.17, "r²SCAN": -1.23, "PBEsol": -1.32, "PBEsol on the mesh": -1.25}, "η_in_HSE06": 0.16}, {"nucleus": "¹⁷O", "count": 1, "place_Å": "0.00 1.90 2.69", "from_the_nearest_atom_with_the_most_spin_Å": 3.29, "neighbours": "4 Zn at 1.95 to 1.99 Å", "spin_on_each_atom": {"HSE06": 0.043, "DD-PBE0": 0.043, "r²SCAN": 0.039, "PBEsol": 0.032, "PBEsol on the mesh": 0.034}, "spin_in_its_sphere_in_HSE06": {"s": 0.001, "p": 0.038}, "isotropic_a_MHz": {"HSE06": -8.84, "DD-PBE0": -8.55, "r²SCAN": -7.89, "PBEsol": -4.0, "PBEsol on the mesh": -3.73}, "core's_part_of_a_in_HSE06_MHz": 6.3, "axial_b_MHz": {"HSE06": -7.35, "DD-PBE0": -7.38, "r²SCAN": -6.6, "PBEsol": -4.96, "PBEsol on the mesh": -5.06}, "principal_values_in_HSE06_MHz": [-23.5, -1.53, -1.45], "axis_of_b_in_HSE06": "0.00 0.54 0.84", "quadrupole_coupling_eQVzz/h_MHz": {"HSE06": -0.76, "DD-PBE0": -0.77, "r²SCAN": -0.84, "PBEsol": -0.92, "PBEsol on the mesh": -0.89}, "η_in_HSE06": 0.4}, {"nucleus": "⁶⁷Zn", "count": 1, "place_Å": "-1.96 -1.15 0.76", "from_the_nearest_atom_with_the_most_spin_Å": 2.39, "neighbours": "3 O at 1.93 to 1.95 Å and 1 Se at 2.39 Å", "spin_on_each_atom": {"HSE06": 0.023, "DD-PBE0": 0.024, "r²SCAN": 0.026, "PBEsol": 0.027, "PBEsol on the mesh": 0.023}, "spin_in_its_sphere_in_HSE06": {"s": -0.003, "p": 0.003, "d": 0.015}, "isotropic_a_MHz": {"HSE06": -15.2, "DD-PBE0": -14.8, "r²SCAN": -14.5, "PBEsol": -7.54, "PBEsol on the mesh": -7.89}, "axial_b_MHz": {"HSE06": 2.69, "DD-PBE0": 2.69, "r²SCAN": 2.97, "PBEsol": 2.67, "PBEsol on the mesh": 2.08}, "principal_values_in_HSE06_MHz": [-19.4, -16.4, -9.81], "axis_of_b_in_HSE06": "0.81 0.54 -0.23", "quadrupole_coupling_eQVzz/h_MHz": {"HSE06": 24.5, "DD-PBE0": 24.4, "r²SCAN": 22.6, "PBEsol": 21.7, "PBEsol on the mesh": 21.1}, "η_in_HSE06": 0.37}, {"nucleus": "¹⁷O", "count": 1, "caution": "Some of these results are doubtful; see the notes after them.", "place_Å": "-1.68 -0.97 -2.64", "from_the_nearest_atom_with_the_most_spin_Å": 3.28, "neighbours": "4 Zn at 1.92 to 2.00 Å", "spin_on_each_atom": {"HSE06": 0.037, "DD-PBE0": 0.038, "r²SCAN": 0.021, "PBEsol": 0.017, "PBEsol on the mesh": 0.03}, "spin_in_its_sphere_in_HSE06": {"s": 0.001, "p": 0.034}, "isotropic_a_MHz": {"HSE06": -5.79, "DD-PBE0": -5.7, "r²SCAN": -3.33, "PBEsol": -1.12, "PBEsol on the mesh": -2.42}, "core's_part_of_a_in_HSE06_MHz": 5.62, "axial_b_MHz": {"HSE06": -6.7, "DD-PBE0": -6.78, "r²SCAN": -3.88, "PBEsol": -2.81, "PBEsol on the mesh": -4.75}, "principal_values_in_HSE06_MHz": [-19.2, 0.96, 0.86], "axis_of_b_in_HSE06": "0.57 0.32 0.76", "quadrupole_coupling_eQVzz/h_MHz": {"HSE06": -1.18, "DD-PBE0": -1.18, "r²SCAN": -1.31, "PBEsol": -1.39, "PBEsol on the mesh": -1.23}, "η_in_HSE06": 0.28, "notes_on_the_results": {"caution": ["Between the one k-point and the mesh, PBEsol differs by over a third in this shell's largest hyperfine coupling, so every method is rough there."]}}], "agreement_between_methods": {"about": "Each is against HSE06. The overlap is 1 − Σ|s − s′|/Σ(|s| + |s′|) over all atoms, and is 1 where their spins are the same. The counts and the mean are over the shells above that have a principal value of 5 MHz or more in HSE06, and the mean is of the changes' sizes, in the principal value whose axis lies nearest to that of HSE06's largest. DD-PBE0 has nearly HSE06's share of exact exchange in this host, so their agreement is little test.", "DD-PBE0": {"overlap_of_the_atoms'_spins": 0.99, "shells_with_the_same_sign_of_a": "8 of 8", "same_strongest_shell": true, "mean_change_in_the_largest_principal_value_percent": 2}, "r²SCAN": {"overlap_of_the_atoms'_spins": 0.73, "shells_with_the_same_sign_of_a": "7 of 8", "same_strongest_shell": true, "mean_change_in_the_largest_principal_value_percent": 19}, "PBEsol": {"overlap_of_the_atoms'_spins": 0.62, "shells_with_the_same_sign_of_a": "8 of 8", "same_strongest_shell": true, "mean_change_in_the_largest_principal_value_percent": 48}}, "host_crystal": {"space_group": "P6_3mc", "primitive_cell_Å": ["3.2354 0.0000 0.0000", "-1.6177 2.8020 0.0000", "0.0000 0.0000 5.2115"], "supercell_matrix": [[2, 4, -1], [1, -3, -1], [-4, -3, -1]], "nearest_image_Å": 12.4}, "run_times": ["a rough start in PBEsol or PBEsol+U, an HSE06 relaxation, and the couplings in HSE06 and then in the three other methods, and in PBEsol on a mesh, in VASP (140 atoms): 5,928 s on 32 vCPUs (Intel Xeon)."]}